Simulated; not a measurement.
{"formula": "NbMn2Pt3", "space_group": "P4/mmm", "property": "altermagnetism and spin splitting", "method": {"name": "r²SCAN", "program": "dft", "known_error": "Its classing of a given order agreed with a second analysis for all 137 antiferromagnets in our tests, so it is as sure as the calculated order and structure."}, "notes": ["In the calculated order, spins are opposed in all of the Mn–Mn pairs at 2.82 Å and in none at 3.68 Å. The real crystal's pattern can be another.", "The values leave out spin–orbit coupling.", "The remaining notes are on the crystal's structure and ground state.", "r²SCAN can give a metal moments that are too large, or that the real one lacks, and can choose the wrong order.", "r²SCAN's large moments on Mn made several metals' volumes over 5% too large in our tests."], "structure": {"cell": {"a": 2.824, "c": 11.451}, "sites": [["Nb", "1a", 0, 0, 0], ["Mn", "2g", 0, 0, 0.3395], ["Pt", "1d", 0.5, 0.5, 0.5], ["Pt", "2h", 0.5, 0.5, 0.1745]], "relaxed_in": "r²SCAN", "starting_structure": "a calculated one from the Alexandria database"}, "values": {"is_altermagnet": false, "largest_spin_moment_within_a_sphere_μB": 4.05}, "ground_state": {"method": "r²SCAN", "program": "dft", "energy_above_hull_meV_per_atom": 9, "magnetic_order": "antiferromagnetic"}, "notes_on_the_results": {"notes": ["It isn't an altermagnet, since a translation takes one spin's atoms to the other's, which makes the two spins' bands the same at every k-point. None of the orders that were searched is one."]}}